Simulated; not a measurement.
{"formula": "YCoC2", "space_group": "Cmcm", "property": "plasma frequency and Fermi velocity", "method": {"name": "r²SCAN", "program": "The DFT code and BoltzTraP2 26.3.1", "known_error": "In our tests on 28 metals, its plasma frequencies missed the measured ones by 13% in the median and were mostly too high, most of all in the magnets Fe and FeSn, at 1.7 and 2.6 times the measured."}, "notes": ["BoltzTraP2 interpolated the bands from 13871 irreducible k-points. The sums over the Fermi surface are at 300 K, without spin–orbit coupling. The plasma frequency is Drude's, unscreened. All electrons are taken to have one mean free path λ, which isn't calculated. Correlations that make electrons heavier are left out.", "The remaining notes are on the crystal's structure and ground state.", "The crystal lies 38 meV per atom above another structure of this formula, one built by analogy with a form of SmCoC₂, in space group Cc.", "r²SCAN puts the magnetic metals Cr, Fe and Co too low in energy beside many of their compounds, so one that has been made can seem unstable, most of all where that element is among its competing phases."], "caution": "The crystal's structure or ground state is in some doubt; see the notes after the results.", "values": {"plasma_frequency_eV": 1.87, "rms_fermi_velocity_1e5_m_per_s": 3.72, "resistivity_times_mean_free_path_1e-16_ohm_m2": 55.3, "lowest_plasma_frequency_eV": 1.29, "highest_plasma_frequency_eV": 2.43, "resistivity_times_mean_free_path_along_best_axis_1e-16_ohm_m2": 33.7, "resistivity_times_mean_free_path_along_worst_axis_1e-16_ohm_m2": 115}, "structure": {"cell": {"a": 4.118, "b": 9.186, "c": 4.852}, "sites": [["Y", "4c", 0, 0.3196, 0.25], ["Co", "4a", 0, 0, 0], ["C", "8g", 0.169, 0.5845, 0.25]], "relaxed_in": "r²SCAN", "starting_structure": "a calculated one from the Alexandria database"}, "ground_state": {"method": "r²SCAN", "program": "dft", "energy_above_hull_meV_per_atom": 38, "magnetic_order": "none"}, "notes_on_the_results": {"notes": ["The plasma frequency is 2.43 eV along a, 1.69 along c and 1.29 along b, with a root mean square of 1.87. On their own k-mesh, these sums have 0.11 states per eV and atom at the Fermi level.", "The resistivity times λ is 33.7 × 10⁻¹⁶ Ω m² along a, 62.9 along c and 115 along b, with a harmonic mean of 55.3.", "The remaining notes are on the crystal's structure and ground state.", "Another structure of this formula, one from the Materials Project in space group Amm2, lies 33 meV per atom below the crystal."]}, "run_times": {"this_property": ["r²SCAN single point with band energies (8 atoms, 480 k-points, bands at 144 k-points): 21 s on 4 vCPUs (Intel Xeon).", "r²SCAN single point with band energies, 18 runs (8 atoms, 480 k-points): from 5 s (bands at 320 k-points) to 42 s (bands at 2,312 k-points) on 16 vCPUs (Intel Xeon), summing to 5.7 min.", "BoltzTraP2, band interpolation and Boltzmann transport, 4 runs (8 atoms, 4 bands): from 6 s (144 irreducible k-points) to 52 s (2,584 irreducible k-points) on 4 vCPUs (AMD EPYC), summing to 72 s.", "BoltzTraP2, band interpolation and Boltzmann transport, 2 runs (8 atoms, 4 bands): 2.8 min (6,762 irreducible k-points) and 14 min (13,871 irreducible k-points) on 32 vCPUs (AMD EPYC).", "Together these used 11 vCPU-hours."]}}